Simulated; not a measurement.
{"formula": "Li4Be3(AsO4)3Cl", "space_group": "P-43n", "property": "effective masses", "method": {"name": "r²SCAN without spin–orbit coupling or phonons, as the bare bands' conductivity masses, averaged over each edge's carriers at 300 K", "program": "The DFT code and BoltzTraP2 26.3.1", "known_error": "We have no test on bands as narrow as its holes', whose masses depend strongly on the functional, and whose real carriers often hop as small polarons, while in our tests the electrons' masses of 12 semiconductors were 8% off HSE06's."}, "notes": ["The distance to the next band is the least at one k-point, among the states within 0.1 eV of the edge.", "The remaining notes are on the crystal's structure and ground state.", "The gap in r²SCAN is typically 20 to 30% too narrow, by our tests."], "structure": {"cell": {"a": 8.226}, "sites": [["Li", "8e", 0.171, 0.171, 0.171], ["Be", "6c", 0.25, 0.5, 0], ["As", "6d", 0.25, 0, 0.5], ["O", "24i", 0.0948, 0.3588, 0.6356], ["Cl", "2a", 0, 0, 0]], "relaxed_in": "r²SCAN", "starting_structure": "a measured one from the Crystallography Open Database"}, "values": {"electron_mass_mₑ": 0.62, "electron_density_of_states_mass_mₑ": 0.61, "effective_density_of_conduction_states_at_300_K_per_cm3": 1.2e+19, "conduction_bottom_at": "Γ", "distance_to_the_next_conduction_band_eV": 1.25, "hole_mass_mₑ": 16, "hole_density_of_states_mass_mₑ": 22, "effective_density_of_valence_states_at_300_K_per_cm3": 2.6e+21, "valence_top_at": "Γ", "distance_to_the_next_valence_band_eV": 0.0}, "ground_state": {"method": "r²SCAN", "program": "dft", "energy_above_hull_meV_per_atom": 0, "magnetic_order": "none"}, "notes_on_the_results": {"notes": ["Three bands meet at the valence top."]}, "run_times": {"this_property": ["r²SCAN single point with band energies, 5 runs (46 atoms, 3×3×3 k-mesh): from 14 s (bands at 10 k-points) to 2.5 min (bands at 320 k-points) on 16 vCPUs (AMD EPYC), summing to 6.0 min.", "BoltzTraP2, band interpolation and Boltzmann transport (46 atoms, 20 bands, 66 irreducible k-points): 5 s on 4 vCPUs (Intel Xeon).", "Together these used 96 vCPU-minutes."]}}